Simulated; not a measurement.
{"formula": "CaMg2N2", "space_group": "P-3m1", "property": "point defect", "of": {"defect": "N vacancy"}, "method": {"name": "r²SCAN supercell at one k-point, searched from several starting structures in PBEsol, corrected for its size, and set against HSE06's band edges", "program": "VASP 6.6.1, with our DFT code for the band edges and the permittivity, and pydefect 0.10.1 for the correction", "known_error": "Seven anion vacancies' levels were 0.6 eV from measured ones on average; formation energies were 0.5 eV off for Schottky and Frenkel pairs, nearly all in halides, and a like calculation of neutral oxygen vacancies was 0.8 eV off."}, "notes": ["Charges from +3 to −1 were calculated, in a supercell of 90 atoms whose images lie 10.6 Å apart. There, at one mean-value k-point, away from Γ, VASP relaxed ten defect structures with PBEsol, and then, with r²SCAN, the best at each charge that the defect held. A relaxation stops, often at its first step in the second functional, once it is predicted to gain under 4 meV more in the first or 8 meV in the second, and that gain is counted. One that runs out of steps may have up to 50 meV left. The size correction (after Kumagai and Oba) uses a static permittivity of 13 to 21 by axis.", "Aligned by the mean electrostatic potential, HSE06's valence-band top lies 0.53 eV below r²SCAN's, and its conduction-band bottom 0.04 eV below r²SCAN's, whose gap is 2.77 eV with the supercell's settings. Unless it is said below, a deep level stays put while those edges move, so its depth changes by that edge's shift.", "The remaining notes are on the crystal's structure and ground state.", "The gap in r²SCAN is typically 20 to 30% too narrow, by our tests."], "caution": "Some of these results are doubtful; see the notes after them.", "values": {"host_band_gap_eV": 3.25, "stable_charges": [3, 2, 1, 0], "transition_levels": [{"charges": "+3/+2", "above_valence_band_eV": 0.09, "below_conduction_band_eV": 3.17}, {"charges": "+2/+1", "above_valence_band_eV": 0.9, "below_conduction_band_eV": 2.35}, {"charges": "+1/0", "above_valence_band_eV": 3.2, "below_conduction_band_eV": 0.05}], "formation_energy_with_fermi_level_at_valence_band_top_eV": {"+3": -1.73, "+2": -1.64, "+1": -0.74, "0": 2.46, "-1": 6.13}, "formation_energy_with_fermi_level_in_mid_gap_eV": 0.89, "growth_for_these_energies": {"favours_the_defect": "most", "chemical_potentials_from_elements_at_0_K_eV": {"N": -2.25}, "in_equilibrium_with": ["solid CaMg₂ from the Materials Project"]}, "opposite_growth": {"chemical_potentials_from_elements_at_0_K_eV": {"N": -1.03}, "in_equilibrium_with": ["N₂ gas at 1000 K and 1 bar"], "adds_to_formation_energy_eV": 1.22}, "unpaired_electrons": {"+3": 0, "+2": 1, "+1": 0, "0": 1}, "capture_of_a_carrier": {"charge_before": 2, "captures": "electron", "zero_phonon_line_eV": 2.35, "relaxation_energy_eV": 0.64, "mean_phonon_energy_meV": 51, "huang_rhys_factor": 12.7, "classical_barrier_to_nonradiative_capture_eV": 1.14, "emission_peak_if_radiative_eV": 1.71, "emission_width_at_300_K_eV": 0.49}}, "structure": {"cell": {"a": 3.53, "c": 6.056}, "sites": [["Ca", "1a", 0, 0, 0], ["Mg", "2d", "1/3", "2/3", 0.3598], ["N", "2d", "1/3", "2/3", 0.7331]], "relaxed_in": "r²SCAN", "starting_structure": "a calculated one from the Materials Project"}, "ground_state": {"method": "r²SCAN", "program": "our DFT code", "energy_above_hull_meV_per_atom": 0, "magnetic_order": "none"}, "notes_on_the_results": {"notes": ["No negative state was found to be stable in the gap (though the crossing (0/−1) lies only 0.41 eV inside the conduction band).", "At a charge of +3, its 4 nearest Mg (at first 2.11 to 2.26 Å away) move about 0.3 Å outwards. At a charge of +2, with one unpaired electron and 55% of the atoms' spin on seven N and one Ca, its 4 nearest Mg (at first 2.11 to 2.26 Å away) move about 0.2 Å outwards. At a charge of +1, its 4 nearest Mg (at first 2.11 to 2.26 Å away) move about 0.1 Å outwards. At a charge of 0, with one unpaired electron and 48% of the atoms' spin on three Ca, its 4 nearest Mg (at first 2.11 to 2.26 Å away) move about 0.05 Å outwards.", "At a charge of +2 the defect can capture an electron from the conduction-band bottom, which frees 2.35 eV. The atoms then move, by 1.6 amu^½ Å in mass-weighted distance, and give 0.64 eV to phonons, so the emission peaks at 1.71 eV. Of that relaxation, 0.25 eV is the correction for the cell's size, mostly for the ions' polarisation beyond it. The motion and its forces are only those within the cell. By the forces that set off that motion, the phonons' mean energy is 51 meV, and so the Huang–Rhys factor is 13. That makes the band 0.42 eV wide at half its height in the cold, and 0.49 eV at 300 K. The two states' parabolas cross 1.1 eV up, which is the classical barrier to capture without light. Any error in HSE06's gap passes into these energies. Stiff modes rule the phonons' mean energy, so the Huang–Rhys factor is a lower bound. In our tests in GaN, this method's emission peaks were 0.15 to 0.9 eV too low.", "That near the valence-band top, and at so high a charge, (+3/+2) may not lie in the gap at all, given the error of the correction for the cell's size.", "N₂ is taken as no richer than at 1000 K and 1 bar, and all else is at 0 K. With the Fermi level less than 0.82 eV above the valence-band top its energy is below zero, so it would form until it had pushed the Fermi level back.", "At a charge of −1, where it isn't stable, the last carriers may be the band's own, which only so small a cell holds near the defect. The level (+3/+2) lies inside r²SCAN's own valence band, and would leave the gap if it moved with that edge to HSE06's. HSE06 often makes so wide a gap too narrow, by a few tenths of an eV or, in the widest, by over 2 eV, so levels may lie further from one edge or both than is given, and one just inside the true gap may be missed. The edges' error also passes into the formation energies of charged states, and of those with a shallow or localised carrier."]}, "run_times": {"this_property": ["Our DFT code, r²SCAN single point (5 atoms, 196 k-points): 4 s on 4 vCPUs (AMD EPYC).", "Our DFT code, HSE06 single point with band energies (5 atoms, 196 k-points, bands at 2 k-points): 14 s on 16 vCPUs (AMD EPYC).", "Our DFT code, r²SCAN single point with band energies (5 atoms, 320 k-points, bands at 4 k-points): 5 s on 4 vCPUs (AMD EPYC).", "Our DFT code, r²SCAN DFPT Γ-point phonons, permittivity and Born charges with their ground state (5 atoms, 288 k-points, further k-points of its own for the field's response): 13 s on 16 vCPUs (AMD EPYC).", "pydefect, finite-size charge corrections, 14 runs: 2 to 4 s each on 4 vCPUs (AMD EPYC), summing to 39 s.", "Its runs, timed or not, include those on the perfect crystal, and any on an element, but not those behind its hull of competing phases."]}}